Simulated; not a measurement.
{"material": "amorphous Si₅₉B₄₁ oxynitride with 52% N", "nominal_atomic_percent": {"B": 16.91, "N": 30.55, "O": 28.2, "Si": 24.33}, "how_its_cells_were_made": "The learned potential PET-MAD-S 1.6 cooled 6 melts of about 103 atoms (starting temperature 3800 to 4300 K) at 110 to 120 K/ps, with its pressure corrected to DFT's, to 45% of their starting temperature, and then to 300 K in a few ps. VASP, in r²SCAN+rVV10 without spin, then relaxed each glass's atoms and volume at 0 K. Springs kept the hot anions from pairing. So fast a quench leaves more disorder than a real glass has, and the composition may really crystallise or unmix.", "caution": "Some of these results are doubtful; see the notes after them.", "cell": "Number 1 of 6. One cell's values scatter about the glass's.", "atoms_in_the_cell": {"B": 17, "N": 31, "O": 29, "Si": 25}, "structure": {"method": "A learned potential's quench, last relaxed in r²SCAN+rVV10 by our DFT code.", "cubic_cell_side_angstrom": 10.432, "positions_angstrom": {"B": [[10.42, 0.3, 9.87], [0.33, 5.92, 10.19], [5.69, 4.14, 5.17], [8.28, 1.56, 10.22], [5.91, 8.4, 3.22], [9.14, 0.28, 1.61], [7.32, 10.04, 4.25], [2.77, 6.22, 9.43], [1.7, 8.8, 3.55], [8.48, 3.18, 1.43], [7.11, 7.13, 1.25], [6.41, 6.95, 6.62], [1.9, 4.01, 10.31], [3.52, 0.49, 7.89], [8.79, 7.51, 9.92], [0.16, 4.53, 1.76], [10.1, 3.93, 7.48]], "N": [[0.86, 9.66, 10.33], [4.14, 5.67, 9.45], [7.57, 2.55, 0.66], [3.37, 0.16, 9.29], [2.46, 7.65, 9.31], [6.3, 3.74, 8.89], [9.51, 3.48, 2.21], [0.26, 6.79, 5.38], [9.42, 0.87, 0.31], [4.92, 8.5, 8.7], [1.29, 0.91, 6.05], [2.46, 1.23, 1.26], [3.36, 8.88, 1.04], [2.5, 2.99, 9.55], [1.14, 2.45, 3.67], [1.64, 5.36, 9.83], [0.7, 8.86, 7.46], [7.94, 8.19, 9.09], [7.06, 7.43, 2.81], [8.87, 5.55, 4.09], [5.87, 4.98, 3.93], [3.9, 5.97, 1.86], [6.01, 7.14, 0.37], [3.73, 3.22, 2.92], [1.86, 9.02, 4.93], [5.67, 4.43, 1.13], [7.5, 6.7, 5.71], [10.21, 7.12, 9.67], [1.0, 3.45, 7.01], [6.23, 6.38, 7.94], [3.63, 9.94, 6.82]], "O": [[8.54, 9.5, 1.64], [5.8, 4.64, 6.38], [9.37, 2.42, 4.91], [9.33, 0.91, 2.79], [9.16, 0.34, 6.55], [1.46, 3.68, 1.23], [2.1, 7.58, 3.04], [0.76, 5.29, 2.8], [3.44, 1.81, 7.52], [4.89, 2.01, 0.13], [10.04, 5.15, 0.64], [10.0, 7.68, 2.87], [9.41, 4.93, 6.85], [2.86, 3.1, 5.42], [7.76, 1.47, 8.99], [9.3, 3.39, 8.48], [1.35, 9.81, 2.69], [3.53, 0.83, 4.4], [5.46, 7.86, 6.14], [7.24, 0.79, 4.87], [6.21, 9.67, 3.54], [4.64, 8.03, 3.28], [7.56, 2.56, 6.69], [8.38, 7.09, 0.85], [3.71, 4.38, 7.48], [2.91, 7.35, 6.67], [0.15, 0.79, 8.61], [8.42, 9.23, 4.25], [5.41, 2.79, 4.96]], "Si": [[4.76, 4.61, 2.59], [7.22, 6.07, 4.1], [8.6, 8.42, 2.84], [2.64, 3.23, 7.81], [4.21, 8.34, 7.1], [3.34, 1.61, 10.24], [5.21, 4.95, 8.0], [9.93, 2.29, 3.39], [2.64, 10.42, 5.5], [9.12, 6.06, 5.76], [7.69, 2.94, 8.24], [1.42, 7.88, 6.15], [0.23, 0.08, 7.14], [2.23, 2.59, 2.32], [0.89, 8.32, 9.15], [3.49, 7.57, 2.22], [8.34, 1.48, 5.8], [3.64, 8.89, 9.75], [6.01, 3.19, 0.05], [1.98, 9.98, 1.2], [4.91, 5.84, 0.47], [1.33, 2.55, 5.51], [10.36, 6.32, 3.7], [3.96, 2.4, 4.44], [6.37, 7.64, 9.12]]}}, "density": {"method": "The volume that VASP's r²SCAN+rVV10 gave after the learned potential's quench.", "known_error": "It was 4% from the measured density (root mean square) in 45 oxide glasses and dense films.", "g_per_cm3": 2.61}, "thermal_conductivity": {"method": "Calculated by the harmonic theory of Allen and Feldman, in r²SCAN+rVV10 without spin, by our plane-wave PAW DFT code. That relaxed the cell's atoms again at its volume, to 0.003 eV/Å, and found its force constants by perturbation theory, at 500 eV and Γ. They were interpolated to 4×4×4 wavevectors, with the long-ranged forces of the Born charges. A mode's diffusivity sums its couplings to the others by the heat flux, and we gave that sum's delta function a Gaussian's standard deviation of 1.9 meV, which is four spacings of the lower half of the modes. The modes have Bose–Einstein statistics, and the structure is frozen at every temperature. Anharmonicity, the long free paths of sound waves, any electrons' heat and a film's interfaces are left out.", "known_error": "It usually reads low, and it failed its check on films. For about 55 bulk oxide glasses at room temperature, it gave a median 0.8 of the measured value, and 0.65 to 1.1 for eight in ten. About a quarter of those were measured as diffusivities, which we multiplied by our own heat capacities. For 19 oxide and nitride films the median was 0.8 too, but that range was 0.5 to 1.6, and it predicted the changes between one laboratory's films no better than assuming none. In–Zn and In–Ga–Zn oxides read 0.45 to 0.75, and no oxide of Hf or Zr could be checked. Other temperatures are nearly unchecked, and the cold values can be much lower still, as Si₃N₄'s was at 100 K.", "at_300_k_w_per_m_k": 1.06, "along_x_y_and_z_at_300_k_w_per_m_k": [1.0, 1.0, 1.19], "by_temperature_w_per_m_k": {"100 K": 0.404, "150 K": 0.636, "200 K": 0.818, "250 K": 0.957, "300 K": 1.06, "400 K": 1.21, "500 K": 1.31, "600 K": 1.37}}, "dielectric_response": {"method": "Perturbation theory in r²SCAN+rVV10 by our DFT code, on a shifted 2×2×2 mesh, with the ions' part from the harmonic modes at Γ. One soft mode can dominate that part in a cell.", "known_error": "These weren't themselves checked against measurements. In 356 oxide cells both constants were a median 2% above those of a method in VASP, whose static constant erred by about 25% against measured oxides. That one was 1.6 to 1.8 times too high for five of nine films with much La or Zr, and only 0.4 to 0.6 of the four highest measured constants, those of Nb₂O₅, SrTa₂O₆, LaLuO₃ and a bismuth borate.", "electronic_dielectric_constant": 3.15, "static_dielectric_constant": 5.99, "mean_born_charges_e": {"B": 2.18, "N": -2.17, "O": -1.79, "Si": 3.28}}, "notes_on_the_results": {"caution": ["In this cell, as last relaxed in r²SCAN+rVV10 by our DFT code, boron has only two neighbours within 2 Å at 1 of 17 sites. The learned potential's fast quench often leaves such atoms, which a real glass needn't have. In r²SCAN+rVV10, cells with them typically have a harmonic mode at 1,800 to 2,100 cm⁻¹, which cells without them lack."]}, "run_times": ["r²SCAN+rVV10 relaxation, perturbation theory with a field and Allen–Feldman sums in our DFT code (102 atoms): 372 s on 16 vCPUs (AMD EPYC)."]}